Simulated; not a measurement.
{"formula": "Ag3Bi3ZrSe8", "space_group": "R-3m", "property": "Bader charges", "method": {"name": "r²SCAN+rVV10, with Bader's analysis of the density", "program": "our DFT code", "known_error": "In our tests on over 100 crystals, our DFT code's and VASP's mean charges of an element differed by 0.01 e in the median, and by about 0.3 e at most, in perchlorates, where our DFT code's match a calculation with all the electrons."}, "notes": ["Sites are numbered by element in the order of the structure's list, and are given only where an element's atoms differ by 0.05 e or more.", "A Bader charge is not an oxidation state: in a salt it's usually smaller, and in an alloy it also counts how the atoms share the space.", "Our own script averages the atoms' charges, and gives any maximum of the density on a bond between two like atoms of a non-metal or metalloid to those atoms.", "The values leave out spin–orbit coupling.", "The remaining notes are on the crystal's structure and ground state.", "r²SCAN+rVV10 puts Cu's and Ag's filled d levels too high, so such a compound's gap is typically 0.6 to 1.1 eV too narrow, and can close.", "With spin–orbit coupling a gap in r²SCAN+rVV10 is usually too narrow, so it needn't be nearer the real one than the gap without."], "structure": {"cell": {"a": 8.234, "c": 19.555}, "sites": [["Ag", "9d", 0.5, 0, 0.5], ["Bi", "9e", 0.5, 0, 0], ["Zr", "3a", 0, 0, 0], ["Se", "6c", 0, 0, 0.2441], ["Se", "18h", 0.156, 0.844, 0.0812]], "relaxed_in": "r²SCAN+rVV10", "starting_structure": "a calculated one from the Alexandria database"}, "values": {"mean_charges_e": {"Ag": 0.42, "Bi": 1.13, "Zr": 2.07, "Se": -0.84}, "charges_of_unlike_sites_e": {"Se1": -0.75, "Se2": -0.87}, "mean_basin_volumes_Å3": {"Ag": 19.4, "Bi": 23.6, "Zr": 13.8, "Se": 29.8}}, "ground_state": {"method": "r²SCAN+rVV10", "program": "our DFT code", "energy_above_hull_meV_per_atom": 25, "magnetic_order": "none"}, "run_times": {"this_property": ["Our DFT code, r²SCAN+rVV10 single point with Bader charges (15 atoms, 5×5×5 k-mesh): 44 s on 4 vCPUs (AMD EPYC)."]}}